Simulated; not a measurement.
{"formula": "Ti7Bi3", "space_group": "C2/m", "property": "plasma frequency and Fermi velocity", "method": {"name": "r²SCAN", "program": "The DFT code and BoltzTraP2 26.3.1", "known_error": "In our tests on 28 metals, its plasma frequencies missed the measured ones by 13% in the median and were mostly too high, most of all in the magnets Fe and FeSn, at 1.7 and 2.6 times the measured."}, "notes": ["BoltzTraP2 interpolated the bands from 2281 irreducible k-points. The sums over the Fermi surface are at 300 K, without spin–orbit coupling, averaged over magnetic domains. The plasma frequency is Drude's, unscreened. All electrons are taken to have one mean free path λ, which isn't calculated. Correlations that make electrons heavier are left out.", "These are the figures of the magnetic order that is given, and can change much with that order.", "The remaining notes are on the crystal's structure and ground state.", "r²SCAN can give a metal moments that are too large, or that the real one lacks, and can choose the wrong order."], "structure": {"cell": {"a": 16.044, "b": 4.036, "c": 6.28, "beta": 106.8}, "sites": [["Ti", "2a", 0, 0, 0], ["Ti", "4i", 0.1984, 0, 0.6038], ["Ti", "4i", 0.392, 0, 0.197], ["Ti", "4i", 0.4072, 0, 0.698], ["Bi", "2c", 0, 0, 0.5], ["Bi", "4i", 0.1906, 0, 0.1351]], "relaxed_in": "r²SCAN", "starting_structure": "a calculated one from the Alexandria database"}, "values": {"plasma_frequency_eV": 1.58, "rms_fermi_velocity_1e5_m_per_s": 1.64, "resistivity_times_mean_free_path_1e-16_ohm_m2": 34.9, "lowest_plasma_frequency_eV": 1.44, "highest_plasma_frequency_eV": 1.72, "resistivity_times_mean_free_path_along_best_axis_1e-16_ohm_m2": 30.3, "resistivity_times_mean_free_path_along_worst_axis_1e-16_ohm_m2": 39.8}, "ground_state": {"method": "r²SCAN", "program": "dft", "energy_above_hull_meV_per_atom": 88, "magnetic_order": "antiferromagnetic"}, "notes_on_the_results": {"notes": ["The plasma frequency is 1.72 eV along b, 1.58 at 17° from [10−1] and 1.44 at 32° from [101], with a root mean square of 1.58. On their own k-mesh, these sums have 0.70 states per eV and atom at the Fermi level.", "The resistivity times λ is 30.3 × 10⁻¹⁶ Ω m² along b, 35.8 at 12° from [10−1] and 39.8 at 31° from the normal to the ab plane, with a harmonic mean of 34.9."]}, "run_times": {"this_property": ["r²SCAN single point with band energies, 12 runs (20 atoms, 270 k-points, spin-polarised): from 2.1 min (bands at 106 k-points) to 3.7 min (bands at 410 k-points) on 16 vCPUs (AMD EPYC), summing to 39 min.", "BoltzTraP2, band interpolation and Boltzmann transport, 4 runs (20 atoms): from 4 s (22 bands, 106 irreducible k-points) to 28 s (24 bands, 2,281 irreducible k-points) on 4 vCPUs (AMD EPYC), summing to 42 s.", "Together these used 11 vCPU-hours."]}}